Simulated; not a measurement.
{"formula": "Ti4Cr9", "space_group": "R-3m", "property": "altermagnetism and spin splitting", "method": {"name": "r²SCAN", "program": "dft", "known_error": "Its classing of a given order agreed with a second analysis for all 137 antiferromagnets in our tests, so it is as sure as the calculated order and structure."}, "notes": ["In the calculated order, spins are opposed in all of the Cr2–Cr2 pairs at 2.30 Å. An element's sites are numbered as they come in the structure. The real crystal's pattern can be another.", "The remaining notes are on the crystal's structure and ground state.", "r²SCAN puts the magnetic metals Cr, Fe and Co too low in energy beside many of their compounds, so one that has been made can seem unstable, most of all where that element is among its competing phases.", "r²SCAN can give a metal moments that are too large, or that the real one lacks, and can choose the wrong order."], "structure": {"cell": {"a": 4.751, "c": 26.389}, "sites": [["Ti", "6c", 0, 0, 0.1682], ["Ti", "6c", 0, 0, 0.3518], ["Cr", "3a", 0, 0, 0], ["Cr", "6c", 0, 0, 0.4563], ["Cr", "18h", 0.1654, 0.8346, 0.7429]], "relaxed_in": "r²SCAN", "starting_structure": "a calculated one from the Open Quantum Materials Database"}, "values": {"is_altermagnet": false, "largest_spin_moment_within_a_sphere_μB": 1.66}, "ground_state": {"method": "r²SCAN", "program": "dft", "energy_above_hull_meV_per_atom": 156, "magnetic_order": "antiferromagnetic"}, "notes_on_the_results": {"notes": ["It isn't an altermagnet, since a translation takes one spin's atoms to the other's, which makes the two spins' bands the same at every k-point. None of the orders that were searched is one."]}}